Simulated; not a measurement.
{"formula": "La3GeS6", "space_group": "Cmc2_1", "property": "orbital make-up of the electronic states", "method": {"name": "r²SCAN+rVV10, with Löwdin's projections of the states", "program": "our DFT code", "known_error": "In our tests on 61 crystals, our DFT code and VASP agreed within 0.05 eV on a centre and 1 point on a share nine times in ten, but another choice of orbitals often changes a share by 10 to 60% of itself, and typically moves a centre by 0.1 eV, or by 0.3 for an early metal's d and 0.7 for a metal's p."}, "notes": ["Our DFT code projects the states on free atoms' orbitals, made orthogonal by Löwdin's method, and our own script averages over energy, so counts and shares are approximate.", "A shell's centre is the mean energy of the middle 80% of its filled states, over all its element's atoms, and its marks are the means around their 10% and 90% points. Its count includes its share of the bonds, so a formally empty shell has one too.", "Energies are from the valence-band top, and states are counted down to −12 eV, or −17 for La 5d, Ge 4s, Ge 4p and S 3p. A shell may have gaps between its marks, so its centre is a mean and needn't be a level. Weight in a distant band can pull a mark far out, and the centre too.", "The shares of the highest filled and the lowest empty state are means over any states that are degenerate with them. Those within 0.3 eV can differ, since a flatter band nearby can outweigh that state.", "The rest of the states lies in shells that aren't named, such as most elements' outer s, or in no orbital, as between the atoms. Most metals' empty p shells aren't projected on, so their neighbours' counts and shares take in part of that weight.", "The d shell of La is wide enough to take in part of the neighbours' states, so its weight in the filled states can be too high.", "The f shell of La is empty in the free atom, so its count is mixed in from other states, and its weight in the filled states depends much on the projection.", "r²SCAN puts the empty f levels of La too low, so their share of the lowest empty states can be too high.", "The remaining notes are on the crystal's structure and ground state.", "r²SCAN+rVV10 can choose the wrong magnetic order, or give one to a crystal that really has none."], "caution": "The crystal's structure or ground state is in some doubt; see the notes after the results.", "structure": {"cell": {"a": 11.094, "b": 13.845, "c": 6.865}, "sites": [["La", "4a", 0, 0.1036, 0], ["La", "8b", 0.1861, 0.3989, 0.0681], ["Ge", "4a", 0, 0.3072, 0.6152], ["S", "4a", 0, 0.2814, 0.2546], ["S", "4a", 0, 0.4636, 0.7649], ["S", "8b", 0.1608, 0.0218, 0.2846], ["S", "8b", 0.1613, 0.2394, 0.7775]], "relaxed_in": "r²SCAN+rVV10", "starting_structure": "a calculated one from the Alexandria database"}, "values": {"filled_shells": {"La 5d": {"electrons_per_atom": 1.7, "centre_eV": null, "lower_mark_eV": null, "upper_mark_eV": -2.2}, "La 4f": {"electrons_per_atom": 0.2, "centre_eV": -2.45, "lower_mark_eV": -3.8, "upper_mark_eV": -1.2}, "Ge 4s": {"electrons_per_atom": 1.5, "centre_eV": -8.52, "lower_mark_eV": -14.2, "upper_mark_eV": -0.3}, "Ge 4p": {"electrons_per_atom": 2.0, "centre_eV": null, "lower_mark_eV": null, "upper_mark_eV": -3.4}, "S 3p": {"electrons_per_atom": 4.6, "centre_eV": -3.19, "lower_mark_eV": -4.9, "upper_mark_eV": -1.9}}, "shares_within_0.3_eV_of_the_valence_band_top_percent": {"S 3p": 45, "Ge 4s": 25, "La 5d": 15, "La 4f": 5, "Ge 4p": 4, "the rest": 6}, "shares_within_0.3_eV_of_the_conduction_band_bottom_percent": {"S 3p": 42, "Ge 4s": 24, "La 5d": 17, "La 4f": 6, "Ge 4p": 3, "the rest": 8}, "shares_of_the_highest_filled_state_percent": {"S 3p": 46, "Ge 4s": 25, "La 5d": 12, "La 4f": 5, "Ge 4p": 4, "the rest": 7}, "shares_of_the_lowest_empty_state_percent": {"S 3p": 38, "La 5d": 25, "Ge 4s": 23, "La 4f": 5, "Ge 4p": 3, "the rest": 7}}, "ground_state": {"method": "r²SCAN+rVV10", "program": "our DFT code", "energy_above_hull_meV_per_atom": 98, "magnetic_order": "antiferromagnetic"}, "notes_on_the_results": {"notes": ["Part of La 5d lies far down, among the s bands, which pull its lower mark down to −12.4 eV, and can pull its centre too, which comes out at −4.33 eV, so neither is given as a value.", "Part of Ge 4p lies far down, among the s bands, which pull its lower mark down to −13.2 eV, and can pull its centre too, which comes out at −6.15 eV, so neither is given as a value.", "The remaining notes are on the crystal's structure and ground state.", "In r²SCAN+rVV10, a gap as narrow as this crystal's is often half the real one, or less."]}, "run_times": {"this_property": ["Our DFT code, r²SCAN+rVV10 single point with density of states (20 atoms, 80 k-points, 392-point k-mesh for the density of states, spin-polarised): 5.9 min on 16 vCPUs (AMD EPYC)."]}}